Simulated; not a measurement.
{"formula": "C14H18BrClN2", "space_group": "P-1", "property": "band gap", "method": {"name": "HSE06, without phonons or spin–orbit coupling, but for the values that name the coupling", "program": "dft", "known_error": "In our tests on crystals of molecules or rare-gas atoms, HSE06's gap was 2 to 4.6 eV narrower than our G₀W₀'s and 3.8 narrower than one measured band gap, though 0.3 above one edge of absorption."}, "notes": ["HSE06's band edges were sought on its k-mesh, at points where the ground state's bands lie at or near their edges, and where its own levels pointed to a narrower gap. So a place that symmetry doesn't fix is usually taken from those bands, and is only rough.", "Coordinates of k are in the reciprocal axes of the conventional cell."], "values": {"band_gap_eV": 4.8, "gap_type": "direct", "valence_top_at": "near k = (0.12, 0.33, 0.5)", "conduction_bottom_at": "near k = (0.12, 0.33, 0.5)", "least_direct_gap_eV": 4.8, "band_gap_with_spin_orbit_eV": 4.8}, "structure": {"cell": {"a": 7.363, "b": 7.346, "c": 13.137, "alpha": 83.16, "beta": 89.84, "gamma": 76.89}, "sites": [["C", "2i", 0.0084, 0.2417, 0.1276], ["C", "2i", 0.0866, 0.4091, 0.1395], ["C", "2i", 0.1003, 0.4781, 0.2275], ["C", "2i", 0.099, 0.0209, 0.7633], ["C", "2i", 0.1916, 0.0668, 0.8568], ["C", "2i", 0.2433, 0.9496, 0.6826], ["C", "2i", 0.2656, 0.7574, 0.7502], ["C", "2i", 0.28, 0.9867, 0.4022], ["C", "2i", 0.3137, 0.7919, 0.4166], ["C", "2i", 0.3755, 0.2342, 0.6418], ["C", "2i", 0.4002, 0.7399, 0.8397], ["C", "2i", 0.4026, 0.0384, 0.6547], ["C", "2i", 0.4234, 0.0702, 0.3668], ["C", "2i", 0.4833, 0.6795, 0.394], ["H", "2i", 0.025, 0.8695, 0.2607], ["H", "2i", 0.0499, 0.4154, 0.2978], ["H", "2i", 0.0892, 0.7261, 0.9394], ["H", "2i", 0.1226, 0.1267, 0.1086], ["H", "2i", 0.0996, 0.0663, 0.9221], ["H", "2i", 0.1407, 0.4728, 0.0702], ["H", "2i", 0.167, 0.5946, 0.2304], ["H", "2i", 0.1457, 0.0728, 0.4184], ["H", "2i", 0.1653, 0.943, 0.613], ["H", "2i", 0.2272, 0.2038, 0.8443], ["H", "2i", 0.2413, 0.3212, 0.6584], ["H", "2i", 0.2938, 0.6277, 0.714], ["H", "2i", 0.3773, 0.8891, 0.9655], ["H", "2i", 0.3805, 0.6314, 0.9004], ["H", "2i", 0.3983, 0.2227, 0.3578], ["H", "2i", 0.479, 0.9906, 0.8677], ["H", "2i", 0.4549, 0.2971, 0.1829], ["H", "2i", 0.4943, 0.4724, 0.5952], ["N", "2i", 0.0691, 0.8276, 0.7785], ["N", "2i", 0.3709, 0.9232, 0.885], ["Br", "2i", 0.1223, 0.6745, 0.4719], ["Cl", "2i", 0.3676, 0.8003, 0.1125]], "relaxed_in": "r²SCAN+rVV10", "starting_structure": "a measured one from the Crystallography Open Database"}, "ground_state": {"method": "r²SCAN+rVV10", "program": "dft", "energy_above_hull_meV_per_atom": 244, "band_gap_eV": 3.71, "magnetic_order": "none"}, "notes_on_the_results": {"notes": ["The valence bands are as high at the zone-boundary point k = (0, 0.5, 0.5), to within 0.01 eV.", "The conduction bands are as low at a point near k = (0.22, 0.26, 0.43), to within 0.01 eV.", "Spin–orbit coupling doesn't change the gap in r²SCAN on this structure, and so is taken not to change HSE06's."]}, "run_times": {"this_property": ["HSE06 single point with band energies (72 atoms, 8 k-points, bands at 6 k-points): 34 s on 32 vCPUs (Intel Xeon).", "r²SCAN single point, 2 runs (72 atoms): 14 s (18 k-points) and 30 s (60 k-points) on 16 vCPUs (Intel Xeon).", "r²SCAN single point with band energies, 2 runs (72 atoms, 18 k-points): 20 s (bands at 73 k-points) and 21 s (bands at 68 k-points) on 16 vCPUs (AMD EPYC).", "r²SCAN+SOC single point with band energies (72 atoms, 18 k-points, with a search for the band edges over many further k-points): 33 s on 16 vCPUs (AMD EPYC).", "Together these used 50 vCPU-minutes.", "Of these, the runs added for a study of the band edges with spin–orbit coupling (methods run: r²SCAN, r²SCAN+SOC) used 31 vCPU-minutes.", "A calculation may also rest on runs that weren't added for it."]}}